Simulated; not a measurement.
{"formula": "Cd2SeS", "space_group": "P-4m2", "property": "orbital make-up of the electronic states", "method": {"name": "r²SCAN+rVV10, with Löwdin's projections of the states", "program": "our DFT code", "known_error": "In our tests on 61 crystals, our DFT code and VASP agreed within 0.05 eV on a centre and 1 point on a share nine times in ten, but another choice of orbitals often changes a share by 10 to 60% of itself, and typically moves a centre by 0.1 eV, or by 0.3 for an early metal's d and 0.7 for a metal's p."}, "notes": ["Our DFT code projects the states on free atoms' orbitals, made orthogonal by Löwdin's method, and our own script averages over energy, so counts and shares are approximate.", "A shell's centre is the mean energy of the middle 80% of its filled states, over all its element's atoms, and its marks are the means around their 10% and 90% points. Its count includes its share of the bonds, so a formally empty shell has one too.", "In our tests against measurement (in arXiv:1505.05245 and arXiv:2007.11150), r²SCAN put the d states of Zn and Cd 1.6 to 3.2 eV too high.", "Energies are from the valence-band top, and states are counted down to −17 eV. A shell may have gaps between its marks, so its centre is a mean and needn't be a level. Weight in a distant band can pull a mark far out, and the centre too.", "The shares of the highest filled and the lowest empty state are means over any states that are degenerate with them. Those within 0.3 eV can differ, since a flatter band nearby can outweigh that state.", "These states are calculated without spin–orbit coupling, which would split Se 4p.", "The remaining notes are on the crystal's structure and ground state.", "The gap in r²SCAN+rVV10 is typically 20 to 30% too narrow, by our tests."], "caution": "Some of these results are doubtful; see the notes after them.", "values": {"filled_shells": {"Cd 4d": {"electrons_per_atom": 10.0, "centre_eV": -7.75, "lower_mark_eV": -8.0, "upper_mark_eV": -7.3}, "Se 4p": {"electrons_per_atom": 5.2, "centre_eV": -1.87, "lower_mark_eV": -4.6, "upper_mark_eV": -0.6}, "S 3p": {"electrons_per_atom": 5.2, "centre_eV": -2.22, "lower_mark_eV": -4.9, "upper_mark_eV": -0.8}}, "shares_within_0.3_eV_of_the_valence_band_top_percent": {"Se 4p": 56, "S 3p": 36, "Cd 4d": 7, "the rest": 2}, "shares_within_0.3_eV_of_the_conduction_band_bottom_percent": {"Se 4p": 5, "S 3p": 4, "the rest": 91}, "shares_of_the_highest_filled_state_percent": {"Se 4p": 59, "S 3p": 33, "Cd 4d": 7, "the rest": 1}, "shares_of_the_lowest_empty_state_percent": {"the rest": 100}}, "structure": {"cell": {"a": 4.226, "c": 5.973}, "sites": [["Cd", "2g", 0, 0.5, 0.2621], ["Se", "1a", 0, 0, 0], ["S", "1c", 0.5, 0.5, 0.5]], "relaxed_in": "r²SCAN+rVV10", "starting_structure": "a calculated one from the Open Quantum Materials Database"}, "ground_state": {"method": "r²SCAN+rVV10", "program": "our DFT code", "energy_above_hull_meV_per_atom": 7, "magnetic_order": "none"}, "notes_on_the_results": {"notes": ["At the conduction-band bottom the band is so light that few k-points lie near it, so the shares within 0.3 eV of it may be off by 10 points.", "The rest of the states lies in shells that aren't named, such as most elements' outer s, or in no orbital, as between the atoms. At the conduction-band bottom it is so large that the named shells are a poor description. Most metals' empty p shells aren't projected on, so their neighbours' counts and shares take in part of that weight."]}, "run_times": {"this_property": ["Our DFT code, r²SCAN+rVV10 single point with density of states (4 atoms, 180 k-points, 1,690-point k-mesh for the density of states): 15 s on 4 vCPUs (AMD EPYC)."]}}